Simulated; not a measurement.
{"formula": "Sr2NiPd3As4", "space_group": "P-4m2", "property": "orbital make-up of the electronic states", "method": {"name": "r²SCAN, with Löwdin's projections of the states", "program": "our DFT code", "known_error": "In our tests on 61 crystals, our DFT code and VASP agreed within 0.05 eV on a centre and 1 point on a share nine times in ten, but another choice of orbitals often changes a share by 10 to 60% of itself, and typically moves a centre by 0.1 eV, or by 0.3 for an early metal's d and 0.7 for a metal's p."}, "notes": ["Our DFT code projects the states on free atoms' orbitals, made orthogonal by Löwdin's method, and our own script averages over energy, so counts and shares are approximate.", "A shell's centre is the mean energy of the middle 80% of its filled states, over all its element's atoms, and its marks are the means around their 10% and 90% points. Its count includes its share of the bonds, so a formally empty shell has one too.", "Energies are from the Fermi level, and states are counted down to −12 eV, or −17 for As 4s and As 4p. A shell may have gaps between its marks, so its centre is a mean and needn't be a level. Weight in a distant band can pull a mark far out, and the centre too.", "Densities of states are of both spins, and are converged to about 5%, except beside narrow peaks and in dips. Those at the Fermi level are averaged over about 0.1 eV, so beside a steep edge they take in its tail.", "The rest of the states lies in shells that aren't named, such as most elements' outer s, or in no orbital, as between the atoms. Most metals' empty p shells aren't projected on, so their neighbours' counts and shares take in part of that weight.", "The empty d shell of Sr is projected on for the shares, and not for the counts.", "The d shell of Sr is wide enough to take in part of the neighbours' states, so its weight at the Fermi level can be too high."], "structure": {"cell": {"a": 4.41, "c": 10.002}, "sites": [["Sr", "2g", 0, 0.5, 0.2482], ["Ni", "1a", 0, 0, 0], ["Pd", "1b", 0.5, 0.5, 0], ["Pd", "2g", 0, 0.5, 0.6253], ["As", "1c", 0.5, 0.5, 0.5], ["As", "1d", 0, 0, 0.5], ["As", "2g", 0, 0.5, 0.8792]], "relaxed_in": "r²SCAN", "starting_structure": "a calculated one from the Alexandria database"}, "values": {"filled_shells": {"Ni 3d": {"electrons_per_atom": 8.9, "centre_eV": -1.53, "lower_mark_eV": -2.9, "upper_mark_eV": -0.5}, "Pd 4d": {"electrons_per_atom": 9.3, "centre_eV": -3.54, "lower_mark_eV": -5.2, "upper_mark_eV": -1.6}, "As 4s": {"electrons_per_atom": 1.7, "centre_eV": -11.32, "lower_mark_eV": -12.5, "upper_mark_eV": -5.2}, "As 4p": {"electrons_per_atom": 3.9, "centre_eV": -3.61, "lower_mark_eV": -5.8, "upper_mark_eV": -0.7}}, "states_at_the_fermi_level_per_eV_per_atom": 0.53, "mean_states_per_eV_per_atom_in_ranges_from_the_fermi_level": {"−1.5 to 0 eV": 0.77, "−0.3 to 0 eV": 0.58, "0 to 0.3 eV": 0.44, "0 to 1.5 eV": 0.36}, "shares_at_the_fermi_level_percent": {"As 4p": 38, "Ni 3d": 20, "Pd 4d": 19, "Sr 4d": 13, "As 4s": 4, "the rest": 6}, "states_at_the_fermi_level_per_eV_per_atom_of_its_element": {"Sr 4d": 0.35, "Ni 3d": 1.07, "Pd 4d": 0.34, "As 4s": 0.048, "As 4p": 0.51}}, "ground_state": {"method": "r²SCAN", "program": "our DFT code", "energy_above_hull_meV_per_atom": 51, "magnetic_order": "none"}, "notes_on_the_results": {"notes": ["Within 1.5 eV of the Fermi level the density of states, per eV and atom and averaged over about 0.1 eV, is highest (1.34) at −1.40 eV. Within 1.5 eV of the Fermi level it is lowest (0.22) at the upper end of that range."]}, "run_times": {"this_property": ["Our DFT code, r²SCAN single point with density of states, 2 runs (10 atoms, 256 k-points, 1,575-point k-mesh for the density of states): 37 to 47 s each on 16 vCPUs.", "Of these, the runs added for the analysis of the shells (methods run: r²SCAN) used 13 vCPU-minutes.", "Of these, the runs added for the analysis of the Fermi level (methods run: r²SCAN) used 9.9 vCPU-minutes.", "A calculation may also rest on runs that weren't added for it."]}}